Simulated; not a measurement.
{"formula": "CsNaPdBi2", "space_group": "Cmcm", "property": "refractive index and optical absorption", "method": {"name": "r²SCAN+rVV10 by independent particles, moved to HSE06's gap, without excitons, local fields, phonons or spin–orbit coupling", "program": "dft", "known_error": "In our tests on 54 crystals with direct gaps over 1.2 eV, it missed the refractive index measured below the gap by 3% on average, while Abbe numbers were about a quarter too high, and absorption near the edge was often only half the measured."}, "notes": ["If p, d or f levels of Bi form a band edge, spin–orbit coupling mixes them, which can brighten a weak or forbidden transition, though not one that parity forbids, and can shrink the spread between polarisations.", "The onsets share the error of HSE06's gap. In our tests on nine compounds of Pd, Pt or Ir without moments, none an oxide, fluoride or chloride, HSE06 missed the measured gap by 0.3 eV on average, either way.", "Coordinates of k are in the reciprocal axes of the conventional cell.", "The remaining notes are on the crystal's structure and ground state.", "Without spin–orbit coupling, the gap in r²SCAN+rVV10 of a compound of Pb, Bi or Po can be far wider than the real one, as it is in PbTe and Bi₂Te₃."], "caution": "Some of these results are doubtful; see the notes after them.", "structure": {"cell": {"a": 7.521, "b": 13.812, "c": 6.354}, "sites": [["Cs", "4c", 0, 0.3936, 0.25], ["Na", "4c", 0, 0.819, 0.25], ["Pd", "4a", 0, 0, 0], ["Bi", "8g", 0.1965, 0.1221, 0.25]], "relaxed_in": "r²SCAN+rVV10", "starting_structure": "a calculated one, made by putting other elements into a structure from the Materials Project or the Crystallography Open Database and relaxing it with the learned potential PET-OMat"}, "values": {"refractive_index_at_long_wavelengths": 3.85, "electronic_permittivity": 14.8, "refractive_index_at_589_nm": 2.96, "refractive_index_at_589_nm_by_polarisation": {"along a": 3.49, "along b": 2.09, "along c": 3.34}, "birefringence_at_long_wavelengths": 0.019, "birefringence_at_589_nm": 1.401, "abbe_number": null, "onset_of_direct_absorption_at_1_per_μm_eV": 1.1, "onset_above_band_gap_eV": 0.41, "onset_of_direct_absorption_at_10_per_μm_eV": 1.24, "direct_absorption_at_589_nm_per_μm": 48, "efficiency_of_an_ideal_solar_cell_0.5_μm_thick_by_direct_absorption_percent": 16.7}, "ground_state": {"method": "r²SCAN+rVV10", "program": "dft", "energy_above_hull_meV_per_atom": 15, "magnetic_order": "none"}, "notes_on_the_results": {"notes": ["Every transition is moved up by 0.33 eV, which makes the least direct gap 0.97 eV, as in HSE06. The band gap in HSE06 is 0.69 eV, and without phonons nothing is absorbed between the two.", "The transition across r²SCAN+rVV10's least direct gap, at a point near k = (0.48, 0, 0), is forbidden or nearly so: its Kane energy 2|p|²/m is under 0.01 eV. The first transition at that point whose mean Kane energy is 1 eV or more lies 0.32 eV higher.", "Some polarisation reaches 1 per μm at 1.09 eV, and at 1.20 eV all of them do, a spread of 0.11 eV. By axis, it is first reached at 1.20 eV along a, 1.12 eV along b and 1.09 eV along c.", "Up to 8 eV, the mean ε₂, smoothed by 0.1 eV, has a peak of 24 at 1.4 eV.", "Light of 589 nm lies above the direct gap, so the index there is the real part of a complex one, which we haven't tested and which can change fast with the wavelength. The mean index doesn't rise from 656 nm to 486, where it is 3.08 and 2.43, so it has no Abbe number.", "Sunlight (AM1.5G) offers 60.9 mA/cm² above the band gap of 0.69 eV, of which a film 500 nm thick on a mirror, with no reflection at its front, absorbs 44.5 by direct transitions. With only the radiative loss of a perfect absorber with that gap, a film's efficiency would be 16.7%.", "Spin–orbit coupling, which is left out, narrows the least direct gap by 0.25 eV, and may move the onsets by as much. A solar cell's efficiency could be far from this one."]}, "run_times": {"this_property": ["HSE06 single point with band energies (10 atoms, 48 k-points, bands at 7 k-points): 26 s on 16 vCPUs (Intel Xeon).", "r²SCAN+rVV10 single point with independent-particle optics (10 atoms, 120 k-points, 60-point k-mesh for the optics, 134 bands, k·p interpolation between the k-points): 1.9 min on 4 vCPUs (Intel Xeon).", "r²SCAN+rVV10 single point with independent-particle optics (10 atoms, 120 k-points, 1 k-point for the optics, 27 empty bands): 59 s on 4 vCPUs (Intel Xeon).", "Together these used 18 vCPU-minutes."]}}